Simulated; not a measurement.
{"formula": "Rb2GaNp3O12", "space_group": "R-3m", "property": "relaxed structure and formation energy", "method": {"name": "r²SCAN", "program": "dft", "known_error": "On compounds of Pa to Cm in our tests, with or without rVV10, it missed over 50 measured formation enthalpies by 0.07 to 0.08 eV per atom and 147 volumes by 2.2% on average."}, "notes": ["A learned potential took the relaxation's first steps, and DFT finished it. No distortion of lower symmetry was looked for, except any that an order of spins or orbitals brings, so the crystal may be unstable against one.", "The values with spin–orbit coupling rest on a further run, with no atom moved and the spins started along c. All the others leave it out. With Pa to Cm we haven't tested the coupling's effect on the formation energy against measurement, and it can differ much between functionals and between programs.", "The hull is built from a list of measured and predicted phases of these elements, in the same method. Most of those were relaxed by a learned potential and then loosely by DFT, which in a few left the potential's cell as it was.", "In our tests the cohesive energies of Th to Cm missed by up to 1 eV per atom.", "The states at the Fermi level are averaged over about 0.1 eV.", "A label such as O1 counts that element's sites, in the structure's order.", "The formation energy is relative to bcc Rb, α-Ga, α-Np and O₂ molecules.", "Our list of phases has no other structure of this formula, so none was compared.", "A partly filled 5f shell has several states in r²SCAN, and a calculation can end in one that is up to 0.1 eV per atom above the lowest, with another gap and another ranking of the magnetic orders.", "The moments on neptunium are the spins alone, without the orbital moment, which opposes the spin and is usually as large or larger. The real moments on neptunium, and their order, may be quite different, or they may vanish.", "Neptunium has no stable isotope, so this crystal is radioactive.", "r²SCAN can give a metal moments that are too large, or that the real one lacks, and can choose the wrong order."], "caution": "Some of these results are doubtful; see the notes after them.", "values": {"formation_energy_eV_per_atom": -2.654, "energy_above_hull_meV_per_atom": 57, "cohesive_energy_eV_per_atom": 5.52, "band_gap_eV": 0.0, "states_at_fermi_level_per_eV_per_atom": 0.57, "unenhanced_sommerfeld_coefficient_mJ_per_K2_per_mol_of_atoms": 1.34, "density_g_per_cm3": 6.2, "volume_Å3_per_atom": 17.01, "magnetic_order": "ferrimagnetic", "kind_of_order_is_decided_in_this_method": false, "net_moment_μB_per_formula_unit": 0.0, "formation_energy_with_spin_orbit_eV_per_atom": -2.709, "band_gap_with_spin_orbit_eV": 0.0, "states_at_fermi_level_with_spin_orbit_per_eV_per_atom": 0.52, "dimensions_of_bonding": 3, "is_polar": false, "nearest_neighbours_Å": {"Np–O": 1.91, "Ga–O": 1.96, "Rb–O": 3.27}, "neighbours": {"Rb": "9 O (3 at 3.27, 3 at 3.37 and 3 at 3.54 Å) [9 more O at 3.88 to 3.98 Å]", "Ga": "6 O at 1.96 Å [GaO₆ octahedron]", "Np": "6 O (2 at 1.91 and 4 at 2.10 Å) [NpO₆ octahedron]", "O1": "1 Np at 1.91 Å, 1 Ga at 1.96 Å and 1 Rb at 3.37 Å", "O2": "2 Np at 2.10 Å (136° apart) and 2 Rb at 3.27 and 3.54 Å"}, "shortest_distances_of_other_pairs_Å": {"Ga–Np": 3.67, "Np–Np": 3.91}, "lowest_mixture_of_other_formulas": [{"formula": "Rb2Np2O7", "space_group": "Imma", "share_of_atoms": 0.611, "formation_energy_eV_per_atom": -2.879, "structure_is_by_analogy": true}, {"formula": "NpO3", "space_group": "I4/mcm", "share_of_atoms": 0.222, "formation_energy_eV_per_atom": -2.971, "structure_is_by_analogy": true}, {"formula": "Ga2O3", "space_group": "C2/m", "share_of_atoms": 0.139, "formation_energy_eV_per_atom": -2.087, "structure_is_from": "the Materials Project"}, {"formula": "O2", "space_group": "C2/m", "share_of_atoms": 0.028, "formation_energy_eV_per_atom": -0.028, "structure_is_from": "the Materials Project"}], "energy_above_that_mixture_meV_per_atom": 57}, "structure": {"cell": {"a": 7.81, "c": 17.385}, "sites": [["Rb", "6c", 0, 0, 0.3719], ["Ga", "3a", 0, 0, 0], ["Np", "9d", 0.5, 0, 0.5], ["O", "18h", 0.1209, 0.8791, 0.9375], ["O", "18h", 0.1289, 0.8711, 0.1947]], "relaxed_in": "r²SCAN", "before_relaxation": {"source": "a calculated one from the Alexandria database", "space_group": "R-3m", "cell": {"a": 7.866, "c": 17.708}, "sites": [["Rb", "6c", 0, 0, 0.3732], ["Ga", "3a", 0, 0, 0], ["Np", "9d", 0.5, 0, 0.5], ["O", "18h", 0.1217, 0.8783, 0.9372], ["O", "18h", 0.1288, 0.8712, 0.1932]]}}, "notes_on_the_results": {"notes": ["Through its 6 O, Ga shares corners with 6 Np. Through its 6 O, Np shares corners with 2 Ga and 4 Np (Np–O–Np 136°). That count leaves out Rb.", "The magnetic order is undecided, since the lowest states are too close to rank with confidence.", "The pattern of the opposed spins is in doubt, since the order that was lowest in rougher runs seems to lack a change of structure by which the ground state gained.", "In its magnetic order, a distortion strains the crystal by up to 0.4% and shifts atoms by up to 0.03 Å, which is averaged out in the structure that is given. Before that averaging, 2/3 of Np has 6 O (2 at 1.91, 2 at 2.08 and 2 at 2.11 Å) and 1/3 has 6 O (2 at 1.92 and 4 at 2.13 Å).", "Any gap is under 0.05 eV. Its Fermi level lies about 0.2 eV above a gap of about 0.4 eV, with 2 electrons between them for every 18 atoms, and less than 0.1 eV below a gap of about 1.1 eV, with 1 hole between them for every 18 atoms. r²SCAN puts the filled 5f levels of neptunium too high and the empty ones too low, which can close a gap, and then makes its magnetic order unreliable. Such salts are usually insulators, so the real crystal may well have a gap."]}, "run_times": {"relaxation_and_ground_state": ["The learned potential PET-OMat, first guess at the structure, which DFT may not use (18 atoms): 9 s on 4 vCPUs (Intel Xeon).", "r²SCAN single point, 3 runs (18 atoms): from 14 s (4×4×4 k-mesh, light settings) to 35 s (4×4×4 k-mesh, spin-polarised, light settings) on 4 vCPUs, summing to 80 s.", "r²SCAN single point, 16 runs (spin-polarised): from 19 s (36 atoms, 32 k-points, light settings) to 6.8 min (36 atoms, 200 k-points) on 16 vCPUs (Intel Xeon), summing to 27 min.", "r²SCAN relaxation, 3 runs (18 atoms, spin-polarised): from 87 s (5×5×5 k-mesh, 6 steps) to 3.8 min (400 k-points, 3 steps) on 16 vCPUs (Intel Xeon), summing to 9.0 min.", "r²SCAN single point with band energies, 2 runs (18 atoms, 400 k-points, spin-polarised): 2.8 min (bands at 38 k-points) and 3.2 min (bands at 240 k-points) on 16 vCPUs (Intel Xeon).", "r²SCAN single point with density of states (18 atoms, 60 k-points, 480-point k-mesh for the density of states, spin-polarised): 52 s on 16 vCPUs (Intel Xeon).", "r²SCAN+SOC single point with density of states (18 atoms, 60 k-points, 480-point k-mesh for the density of states): 8.6 min on 16 vCPUs (Intel Xeon).", "Together these used 14 vCPU-hours."]}}